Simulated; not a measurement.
{"formula": "TiTa3N4", "space_group": "Pm-3m", "property": "vacancy", "of": {"defect": "Ti vacancy", "charge": 0}, "method": {"name": "r²SCAN supercell, relaxed in a fixed cell", "program": "dft", "known_error": "In 25 pure metals the vacancy's energy was 0.3 eV from the measured one on average and up to 1.1 eV off; no alloy or metallic compound was checked, and of magnetic compounds only two oxides, whose O vacancies were 0.3 and 0.9 eV too high."}, "notes": ["The values leave out spin–orbit coupling."], "structure": {"cell": {"a": 4.361}, "sites": [["Ti", "1a", 0, 0, 0], ["Ta", "3c", 0, 0.5, 0.5], ["N", "1b", 0.5, 0.5, 0.5], ["N", "3d", 0.5, 0, 0]], "relaxed_in": "r²SCAN", "starting_structure": "an ordered model of a disordered alloy, made by putting other elements into a structure from the Materials Project or the Crystallography Open Database and relaxing it with the learned potential PET-OMat"}, "values": {"formation_energy_with_its_atom_put_in_its_element_eV": null, "element_as": null, "change_of_net_moment_muB": null}, "ground_state": {"method": "r²SCAN", "program": "dft", "energy_above_hull_meV_per_atom": 265, "magnetic_order": "none"}, "notes_on_the_results": {"notes": ["Its energy isn't settled. The crystal itself has a lower form, into which the defect lets it relax. With the atom put back, the supercell of 72 atoms relaxes to 13 meV per atom under the crystal, or 0.90 eV in all. There N has moved furthest, by 0.23 Å, and to within 0.1 Å the space group is R-3. In a supercell of 72 atoms that repeats every 9.8 Å, the calculation gave 0.68 eV for the vacancy, against ω-Ti (space group P6/mmm, lower in r²SCAN than its usual form). The vacancy is set against the supercell relaxed without it, which lies 0.90 eV under the undistorted crystal. A lone vacancy's energy in this crystal may be very different, so nothing here counts as a value. A learned potential (PET-OMat) finds the crystal itself ready to distort, as DFT does, so DFT started from the undistorted crystal. Other minima weren't looked for, and one may be lower."]}, "run_times": {"this_property": ["The learned potential PET-OMat, relaxations of a supercell with a vacancy (71 atoms, 1 defect position): 19 s on 16 vCPUs (AMD EPYC).", "r²SCAN relaxation in a fixed cell, 2 runs (3×3×3 k-mesh): 38 s (71 atoms, 10 steps) and 38 s (72 atoms, 9 steps) on 16 vCPUs (AMD EPYC).", "r²SCAN single point, 4 runs: from 22 s (71 atoms, 3×3×3 k-mesh, spin-polarised) to 72 s (71 atoms, 6×6×6 k-mesh) on 16 vCPUs (AMD EPYC), summing to 3.2 min.", "r²SCAN single point, 2 runs (8 atoms): 26 s (243 k-points) and 55 s (1,944 k-points) on 4 vCPUs.", "Together these used 82 vCPU-minutes.", "Its runs, timed or not, include those on the perfect crystal, but not any shared ones behind its element's energy."]}}